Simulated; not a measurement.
{"formula": "Ba3ZnSb2O9", "space_group": "P6_3/mmc", "property": "the electronic and static permittivities, Born charges and optical vibrations at Γ", "method": {"name": "the dielectric response, starting from the crystal as relaxed in PBEsol", "program": "our DFT code", "run_in": "PBEsol", "as_run": ["Our DFT code calculated the response to a field and the vibrations at Γ by perturbation theory in PBEsol, for the relaxed crystal."], "by_quantity": ["birefringence: PBEsol, of the electrons alone, at long wavelengths; in size", "refractive index: PBEsol, of the electrons alone, at long wavelengths"], "in_general": "Perturbation theory gives the electronic permittivity and, except in most magnets, the Born charges. Where it can't take the ground state's functional, another stands in. Harmonic vibrations give the ions' part. Against measurements, r²SCAN's electronic permittivity was typically 5% off (HSE06's 2%), at worst 31% high or 66% low, and the top frequency 3%. Across 120 crystals, r²SCAN's static permittivity was typically 4% off below 20, and 21% above. Our DFT code gives the electrons' response and force constants. A repeat uses VASP. Our own scripts take slopes where runs give only forces or Berry phases, impose symmetry and sum rules, find the modes, and apply Gonze and Lee's formulas."}, "notes": ["Our DFT code calculated the response to a field and the vibrations at Γ by perturbation theory in PBEsol, for the relaxed crystal."], "caution": "Some of these results are doubtful; see the notes after them.", "values": {"electronic_permittivity": 4.43, "static_permittivity": null, "refractive_index": 2.104, "birefringence": 0.038, "lowest_optical_vibration_at_Γ_in_cm⁻¹": -38, "highest_vibration_at_Γ_without_the_longitudinal_shift_in_cm⁻¹": 737, "highest_vibration_at_Γ_with_the_longitudinal_shift_in_cm⁻¹": 737}, "structure": {"cell": {"a": 5.831, "c": 14.47}, "sites": [["Ba", "2b", 0, 0, 0.25], ["Ba", "4f", "1/3", "2/3", 0.0872], ["Zn", "2a", 0, 0, 0], ["Sb", "4f", "1/3", "2/3", 0.6516], ["O", "6h", 0.5163, 0.0326, 0.25], ["O", "12k", 0.168, 0.336, 0.5837]], "relaxed_in": "PBEsol", "starting_structure": "a measured one from the Crystallography Open Database"}, "notes_on_the_results": {"notes": ["Electronic permittivity ε∞, with the ions held: 4.37 in the plane of a and b and 4.53 along c, with a mean of 4.43. Well below the gap and above the vibrations, the mean gives a refractive index of 2.104, and the birefringence is 0.038, with the higher index for a field along c.", "Born charges in e, as means over directions: Ba1 +2.77, Ba2 +2.86, Zn +2.83, Sb +4.11 (principal values +3.77, +3.77 and +4.81), O1 −2.14 (principal values −2.61, −2.04 and −1.76), O2 −2.19 (principal values −2.87, −1.85 and −1.85).", "The static permittivity is too unsure to count as a result. A vibration at Γ is imaginary, at 38i cm⁻¹, so in PBEsol the crystal would distort, unless zero-point motion or heat holds it. The ions' response holds only at a minimum. Moving the atoms along the vibration at 38i cm⁻¹ would lower the space group to P6_3/m. As calculated, the static permittivity would be 22.0 in the plane of a and b and 28.1 along c, with a mean of 24.1.", "Optical vibrations at Γ, without the longitudinal shift, run from 38i to 737 cm⁻¹, and number 87. Other imaginary ones lie at 36i cm⁻¹. The lowest one's kinetic energy is 100% O, and the highest one's 94% O. With the field that a long polar wave brings, the polar vibrations reach 711 cm⁻¹ at most, so the highest frequency is still the 737 of one that isn't polar.", "By site, the lowest vibration's kinetic energy is 83% O2 and 17% O1."], "on_the_method": {"caveats": ["The static permittivity is too unsure to count as a result. A vibration at Γ is imaginary, at 38i cm⁻¹, so in PBEsol the crystal would distort, unless zero-point motion or heat holds it.", "Other imaginary ones lie at 36i cm⁻¹."]}}, "run_times": {"this_calculation": ["Our DFT code, PBEsol DFPT Γ-point phonons, permittivity and Born charges with their ground state (30 atoms, 50 k-points, 50-point k-mesh for the density and further k-points of its own for the field's response): 80 s on 16 vCPUs (AMD EPYC)."]}}